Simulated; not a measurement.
{"formula": "La2Ru3Al", "space_group": "P6_3/mmc", "property": "Bader charges", "method": {"name": "r²SCAN, with Bader's analysis of the density", "program": "our DFT code", "known_error": "In our tests on over 100 crystals, our DFT code's and VASP's mean charges of an element differed by 0.01 e in the median, and by about 0.3 e at most, in perchlorates, where our DFT code's match a calculation with all the electrons."}, "notes": ["A Bader charge is not an oxidation state: in a salt it's usually smaller, and in an alloy it also counts how the atoms share the space.", "Our own script averages the atoms' charges, and gives any maximum of the density on a bond between two like atoms of a non-metal or metalloid to those atoms.", "Electrons between the atoms, as in an electride, count as an atom's unless the density has a maximum there.", "The remaining notes are on the crystal's structure and ground state.", "r²SCAN can give a metal moments that are too large, or that the real one lacks, and can choose the wrong order."], "caution": "The crystal's structure or ground state is in some doubt; see the notes after the results.", "structure": {"cell": {"a": 5.557, "c": 8.646}, "sites": [["La", "4f", "1/3", "2/3", 0.0703], ["Ru", "6h", 0.8326, 0.6652, 0.25], ["Al", "2a", 0, 0, 0]], "relaxed_in": "r²SCAN", "starting_structure": "a calculated one from the Open Quantum Materials Database"}, "values": {"mean_charges_e": {"La": 1.19, "Ru": -1.15, "Al": 1.07}, "mean_basin_volumes_Å3": {"La": 20.1, "Ru": 21.5, "Al": 10.8}}, "ground_state": {"method": "r²SCAN", "program": "our DFT code", "energy_above_hull_meV_per_atom": 93, "magnetic_order": "ferromagnetic", "kind_of_order_is_decided_in_this_method": false}, "notes_on_the_results": {"notes": ["The remaining notes are on the crystal's structure and ground state.", "The magnetic order is undecided, since the lowest states are too close to rank with confidence.", "The ground state leaves out spin–orbit coupling, which is strong on Ru, and can change or remove the moments, and with them the order and any gap."]}, "run_times": {"this_property": ["Our DFT code, r²SCAN single point with Bader charges (12 atoms, 486 k-points, spin-polarised): 35 s on 16 vCPUs (AMD EPYC)."]}}